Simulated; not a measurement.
{"material": "amorphous Ga₃₁In₂₉Sn₂₁Zn₁₉ oxide", "nominal_atomic_percent": {"Ga": 12.35, "In": 11.55, "O": 60.16, "Sn": 8.37, "Zn": 7.57}, "how_its_cells_were_made": "The learned potential PET-MAD-S 1.6 cooled 6 melts of about 100 atoms (starting temperature 3400 to 4200 K) at 75 to 92 K/ps, with its pressure corrected to DFT's, to 45% of their starting temperature, and then to 300 K in a few ps. VASP, in r²SCAN+rVV10 without spin, then relaxed each glass's atoms and volume at 0 K. Springs kept the hot anions from pairing. So fast a quench leaves more disorder than a real glass has, and the composition may really crystallise or unmix.", "cell": "Number 1 of 6. One cell's values scatter about the glass's.", "atoms_in_the_cell": {"Ga": 12, "In": 12, "O": 60, "Sn": 8, "Zn": 8}, "structure": {"method": "A learned potential's quench, last relaxed in r²SCAN+rVV10 by our DFT code.", "cubic_cell_side_angstrom": 10.895, "positions_angstrom": {"Ga": [[2.86, 7.49, 9.19], [5.58, 10.71, 10.09], [1.73, 9.53, 7.0], [8.25, 1.81, 9.96], [8.04, 4.89, 3.09], [2.95, 3.3, 2.9], [2.29, 6.02, 4.02], [1.33, 2.43, 0.59], [0.68, 1.17, 4.33], [1.26, 7.78, 1.28], [10.34, 3.88, 8.83], [4.0, 0.22, 5.08]], "In": [[4.55, 7.87, 6.35], [6.74, 4.66, 7.08], [9.95, 9.7, 3.28], [5.78, 2.3, 1.65], [9.91, 7.07, 9.66], [0.88, 10.21, 10.24], [10.42, 0.89, 7.37], [9.18, 9.01, 7.18], [4.27, 5.44, 0.92], [3.17, 3.43, 6.07], [6.33, 2.61, 4.6], [8.65, 9.82, 0.12]], "O": [[6.35, 4.35, 3.25], [4.92, 1.25, 0.08], [8.08, 7.83, 10.42], [9.83, 7.11, 7.59], [8.42, 9.02, 2.05], [10.68, 3.19, 1.24], [1.08, 10.23, 4.05], [8.6, 6.36, 4.05], [8.95, 8.83, 4.99], [3.27, 5.85, 10.04], [8.25, 5.51, 1.36], [2.14, 4.13, 4.39], [1.86, 7.77, 7.62], [8.43, 0.12, 6.95], [7.79, 3.39, 5.89], [5.99, 6.43, 0.25], [9.94, 0.88, 3.42], [7.86, 2.89, 0.58], [0.41, 9.5, 1.52], [1.83, 1.67, 2.96], [5.06, 0.18, 8.32], [3.72, 5.28, 2.83], [6.1, 7.54, 3.05], [1.04, 2.99, 9.64], [10.05, 9.4, 9.4], [10.74, 6.8, 0.58], [5.1, 4.07, 5.81], [1.07, 6.56, 2.73], [5.62, 0.95, 5.7], [1.91, 0.65, 0.53], [2.85, 1.4, 5.96], [3.73, 7.06, 4.65], [0.04, 9.96, 6.51], [1.89, 8.38, 10.4], [1.65, 0.01, 8.36], [5.44, 3.88, 0.24], [0.71, 5.56, 9.07], [7.39, 0.18, 9.83], [3.66, 2.89, 8.43], [7.29, 1.63, 2.9], [9.35, 3.67, 3.48], [10.39, 4.4, 7.03], [9.47, 0.83, 0.46], [4.51, 2.38, 3.33], [5.51, 9.04, 10.68], [4.51, 7.68, 8.39], [9.61, 2.16, 8.76], [7.1, 8.81, 7.9], [6.99, 3.14, 9.02], [0.86, 6.57, 5.21], [9.22, 4.9, 9.91], [6.29, 6.51, 5.83], [2.86, 8.59, 1.96], [3.39, 9.69, 6.24], [3.97, 10.42, 3.4], [0.11, 2.06, 5.79], [6.8, 5.81, 8.76], [6.0, 9.22, 5.47], [2.44, 5.0, 7.22], [2.71, 3.57, 1.04]], "Sn": [[2.2, 10.51, 2.35], [0.64, 6.09, 7.08], [7.28, 7.84, 4.63], [6.28, 7.68, 9.44], [7.25, 4.71, 10.52], [6.51, 10.57, 6.98], [2.4, 4.33, 9.13], [9.13, 2.1, 2.09]], "Zn": [[10.22, 5.02, 0.94], [4.37, 8.45, 3.13], [3.28, 0.96, 7.91], [10.42, 6.6, 3.86], [7.37, 7.39, 1.47], [5.17, 5.55, 4.27], [9.66, 3.45, 5.45], [5.2, 2.61, 9.56]]}}, "density": {"method": "The volume that VASP's r²SCAN+rVV10 gave after the learned potential's quench.", "known_error": "It was 4% from the measured density (root mean square) in 45 oxide glasses and dense films.", "g_per_cm3": 5.97}, "thermal_conductivity": {"method": "Calculated by the harmonic theory of Allen and Feldman, in r²SCAN+rVV10 without spin, by our plane-wave PAW DFT code. That relaxed the cell's atoms again at its volume, to 0.003 eV/Å, and found its force constants by perturbation theory, at 500 eV and Γ. They were interpolated to 4×4×4 wavevectors, with the long-ranged forces of the Born charges. A mode's diffusivity sums its couplings to the others by the heat flux, and we gave that sum's delta function a Gaussian's standard deviation of 1 meV, which is four spacings of the lower half of the modes. The modes have Bose–Einstein statistics, and the structure is frozen at every temperature. Anharmonicity, the long free paths of sound waves, any electrons' heat and a film's interfaces are left out.", "known_error": "It usually reads low, and it failed its check on films. For about 55 bulk oxide glasses at room temperature, it gave a median 0.8 of the measured value, and 0.65 to 1.1 for eight in ten. About a quarter of those were measured as diffusivities, which we multiplied by our own heat capacities. For 19 oxide and nitride films the median was 0.8 too, but that range was 0.5 to 1.6, and it predicted the changes between one laboratory's films no better than assuming none. In–Zn and In–Ga–Zn oxides read 0.45 to 0.75, and no oxide of Hf or Zr could be checked. Other temperatures are nearly unchecked, and the cold values can be much lower still, as Si₃N₄'s was at 100 K.", "at_300_k_w_per_m_k": 0.721, "along_x_y_and_z_at_300_k_w_per_m_k": [0.701, 0.739, 0.721], "by_temperature_w_per_m_k": {"100 K": 0.405, "150 K": 0.531, "200 K": 0.618, "250 K": 0.678, "300 K": 0.721, "400 K": 0.773, "500 K": 0.802, "600 K": 0.819}}, "dielectric_response": {"method": "Perturbation theory in r²SCAN+rVV10 by our DFT code, on a shifted 2×2×2 mesh, with the ions' part from the harmonic modes at Γ. One soft mode can dominate that part in a cell.", "known_error": "These weren't themselves checked against measurements. In 356 oxide cells both constants were a median 2% above those of a method in VASP, whose static constant erred by about 25% against measured oxides. That one was 1.6 to 1.8 times too high for five of nine films with much La or Zr, and only 0.4 to 0.6 of the four highest measured constants, those of Nb₂O₅, SrTa₂O₆, LaLuO₃ and a bismuth borate.", "electronic_dielectric_constant": 4.02, "static_dielectric_constant": 13.0, "mean_born_charges_e": {"Ga": 2.93, "In": 3.19, "O": -2.03, "Sn": 3.93, "Zn": 2.14}}, "run_times": ["r²SCAN+rVV10 relaxation, perturbation theory with a field and Allen–Feldman sums in our DFT code (100 atoms): 548 s on 16 vCPUs (AMD EPYC)."]}